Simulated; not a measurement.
{"formula": "PbTiO3", "space_group": "P4mm", "property": "orbital make-up of the electronic states", "method": {"name": "r²SCAN, with Löwdin's projections of the states", "program": "our DFT code", "known_error": "In our tests on 61 crystals, our DFT code and VASP agreed within 0.05 eV on a centre and 1 point on a share nine times in ten, but another choice of orbitals often changes a share by 10 to 60% of itself, and typically moves a centre by 0.1 eV, or by 0.3 for an early metal's d and 0.7 for a metal's p."}, "notes": ["Our DFT code projects the states on free atoms' orbitals, made orthogonal by Löwdin's method, and our own script averages over energy, so counts and shares are approximate.", "A shell's centre is the mean energy of the middle 80% of its filled states, over all its element's atoms, and its marks are the means around their 10% and 90% points. Its count includes its share of the bonds, so a formally empty shell has one too.", "What a shell has below the lowest energy that is counted, as in the 2s bands of N, O and F, is left out, so its count can be short.", "Energies are from the valence-band top, and states are counted down to −12 eV, or −17 for Pb 6s. A shell may have gaps between its marks, so its centre is a mean and needn't be a level. Weight in a distant band can pull a mark far out, and the centre too.", "The shares of the highest filled and the lowest empty state are means over any states that are degenerate with them. Those within 0.3 eV can differ, since a flatter band nearby can outweigh that state.", "The rest of the states lies in shells that aren't named, such as most elements' outer s, or in no orbital, as between the atoms. Most metals' empty p shells aren't projected on, so their neighbours' counts and shares take in part of that weight.", "These states are calculated without spin–orbit coupling, which would split Pb 6p.", "The remaining notes are on the crystal's structure and ground state.", "The gap in r²SCAN is typically 20 to 30% too narrow, by our tests."], "caution": "The crystal's structure or ground state is in some doubt; see the notes after the results.", "structure": {"cell": {"a": 3.842, "c": 4.486}, "sites": [["Pb", "1a", 0, 0, 0], ["Ti", "1b", 0.5, 0.5, 0.4515], ["O", "1b", 0.5, 0.5, 0.8396], ["O", "2c", 0.5, 0, 0.3486]], "relaxed_in": "r²SCAN", "starting_structure": "a measured one from the Crystallography Open Database"}, "values": {"filled_shells": {"Pb 6s": {"electrons_per_atom": 1.8, "centre_eV": -5.64, "lower_mark_eV": -7.5, "upper_mark_eV": -1.0}, "Pb 6p": {"electrons_per_atom": 0.9, "centre_eV": -3.65, "lower_mark_eV": -5.0, "upper_mark_eV": -1.4}, "Ti 3d": {"electrons_per_atom": 2.0, "centre_eV": -3.67, "lower_mark_eV": -5.3, "upper_mark_eV": -2.0}, "O 2p": {"electrons_per_atom": 4.9, "centre_eV": -2.96, "lower_mark_eV": -5.0, "upper_mark_eV": -1.3}}, "shares_within_0.3_eV_of_the_valence_band_top_percent": {"O 2p": 65, "Pb 6s": 26, "Pb 6p": 6, "Ti 3d": 2, "the rest": 1}, "shares_within_0.3_eV_of_the_conduction_band_bottom_percent": {"Ti 3d": 96, "O 2p": 3, "Pb 6p": 1}, "shares_of_the_highest_filled_state_percent": {"O 2p": 68, "Pb 6s": 27, "Pb 6p": 5, "Ti 3d": 1, "the rest": 1}, "shares_of_the_lowest_empty_state_percent": {"Ti 3d": 100}}, "ground_state": {"method": "r²SCAN", "program": "our DFT code", "energy_above_hull_meV_per_atom": 0, "magnetic_order": "none"}, "notes_on_the_results": {"notes": ["The remaining notes are on the crystal's structure and ground state.", "Its cell's c ends 8% longer than in the measured structure from which it began, which is beyond the usual error."]}, "run_times": {"this_property": ["Our DFT code, r²SCAN single point with density of states (5 atoms, 294 k-points, 2,925-point k-mesh for the density of states): 22 s on 4 vCPUs (Intel Xeon)."]}}